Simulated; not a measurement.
{"formula": "Ba(SH)2", "space_group": "P-3m1", "property": "spin–orbit splittings at the band edges", "method": {"name": "r²SCAN with spin–orbit coupling", "program": "dft", "known_error": "In our tests on 11 semiconductors with no atom heavier than tellurium, r²SCAN's split-off energies were typically 5% under the measured ones (in Carrier and Wei, arXiv:cond-mat/0403409), while its gaps are usually too narrow, and its spin splittings have had only one test against measurement (Sakano et al., arXiv:1205.3005)."}, "notes": ["The bands, and so the gap, were made self-consistent with spin–orbit coupling, with no atom moved.", "The crystal has an inversion, which with time reversal keeps every level twofold, so no band's spins are split.", "The remaining notes are on the crystal's structure and ground state.", "The gap in r²SCAN+rVV10 is typically 20 to 30% too narrow, by our tests."], "structure": {"cell": {"a": 4.946, "c": 5.799}, "sites": [["Ba", "1a", 0, 0, 0], ["H", "2d", "1/3", "2/3", 0.4728], ["S", "2d", "1/3", "2/3", 0.2412]], "relaxed_in": "r²SCAN+rVV10", "starting_structure": "a calculated one, made by putting other elements into a structure from the Materials Project or the Crystallography Open Database and relaxing it with the learned potential PET-OMat"}, "values": {"r²SCAN_gap_without_the_coupling_eV": 3.52, "r²SCAN_gap_with_the_coupling_eV": 3.51, "valence_top_at": "Γ", "conduction_bottom_at": "M", "valence_spin_splitting_meV": 0, "valence_spin_splitting_coefficient_α_eV_Å": 0, "conduction_spin_splitting_meV": 0, "conduction_spin_splitting_coefficient_α_eV_Å": 0}, "ground_state": {"method": "r²SCAN+rVV10", "program": "dft", "energy_above_hull_meV_per_atom": 71, "magnetic_order": "none"}, "notes_on_the_results": {"notes": ["Without the coupling, neither edge is a threefold level that lies clear of the other bands, so no split-off energy is given.", "The remaining notes are on the crystal's structure and ground state.", "The crystal lies 71 meV per atom above another structure of this formula, one from our own calculations in space group P2_1/c."]}, "run_times": {"this_property": ["r²SCAN single point, 2 runs (5 atoms): 4 s (100 k-points) and 7 s (448 k-points) on 4 vCPUs.", "r²SCAN single point with band energies, 3 runs (5 atoms, 100 k-points): from 6 s (bands at 84 k-points) to 8 s (bands at 21 k-points) on 4 vCPUs, summing to 20 s.", "r²SCAN+SOC single point with band energies (5 atoms, 100 k-points, with a search for the band edges over many further k-points): 5 s on 16 vCPUs (AMD EPYC).", "Together these used 3.4 vCPU-minutes."]}}